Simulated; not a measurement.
{"formula": "C10H12MnN2O6", "space_group": "C2/c", "property": "band gap and magnetic moments under pressure", "method": {"name": "r²SCAN+rVV10, from cells of slightly less and more volume with the shape and atoms relaxed, at 0 K", "program": "dft", "known_error": "In our tests of r²SCAN on nine mostly stiff crystals without moments, the gap's dE/d ln V was on average 1.0 eV from the measured one and its dE/dP 7 meV per GPa, though a soft crystal's error per GPa can be many times that, and those tests say nothing of a magnet's slopes."}, "notes": ["Its molecules, chains or layers are only weakly bound to one another, so the modulus, and any slope per GPa, is rough.", "The remaining notes are on the crystal's structure and ground state.", "Without a U, the gap in r²SCAN+rVV10 of a compound with moments on an open d shell can be several times too narrow.", "r²SCAN+rVV10 can choose the wrong magnetic order, or give one to a crystal that really has none."], "caution": "Some of these results are doubtful; see the notes after them.", "values": {"gap_slope_with_pressure_meV_per_GPa": -19.7, "gap_slope_with_log_volume_eV": 0.38, "least_direct_gap_slope_with_log_volume_eV": 0.38, "log_moment_slope_with_log_volume": 0.01, "hydrostatic_bulk_modulus_GPa": 19.2}, "structure": {"cell": {"a": 12.661, "b": 9.794, "c": 8.248, "beta": 91.51}, "sites": [["N", "8f", 0.1247, 0.1904, 0.385], ["H", "8f", 0.0753, 0.387, 0.1339], ["H", "8f", 0.0891, 0.51, 0.386], ["H", "8f", 0.112, 0.0964, 0.4342], ["H", "8f", 0.213, 0.4131, 0.133], ["H", "8f", 0.2216, 0.4592, 0.4174], ["H", "8f", 0.2509, 0.1912, 0.2244], ["Mn", "4e", 0, 0.8488, 0.25], ["C", "8f", 0.116, 0.1243, 0.0938], ["C", "8f", 0.1139, 0.3034, 0.4739], ["C", "8f", 0.1439, 0.4251, 0.373], ["C", "8f", 0.1493, 0.3688, 0.201], ["C", "8f", 0.166, 0.215, 0.2243], ["O", "8f", 0.0856, 0.3071, 0.6175], ["O", "8f", 0.0906, 0.0043, 0.1334], ["O", "8f", 0.1108, 0.1712, 0.9523]], "relaxed_in": "r²SCAN+rVV10", "starting_structure": "a measured one from the Crystallography Open Database"}, "ground_state": {"method": "r²SCAN+rVV10", "program": "dft", "energy_above_hull_meV_per_atom": 132, "band_gap_eV": 3.17, "magnetic_order": "antiferromagnetic"}, "notes_on_the_results": {"notes": ["With 2% less and more volume (steps of 0.02 in ln V), and the shape and atoms relaxed, in the same magnetic order, the pressure changes by +0.42 and −0.35 GPa, which is a bulk modulus of 19.2 GPa. Each 1% of volume changes a by 0.46%, b by 0.52% and c by 0.00%, and the angles too.", "The r²SCAN+rVV10 gap changes by −5 meV when squeezed and by +10 meV when stretched, so dE/d ln V is 0.38 eV and dE/dP is −19.7 meV per GPa. The two sides differ, so that slope is rough.", "The gap stays direct, so the least direct gap has nearly the same slope.", "The integral of the spin density's size, which is 0.16 μB per atom, changes by −0.03% when squeezed and by +0.03% when stretched, so d ln m/d ln V is 0.01.", "A slope of under 1 eV in the volume is within the method's error, so even its sign is unsure.", "The remaining notes are on the crystal's structure and ground state.", "Its volume ends 6% smaller than in the measured structure from which it began. The calculation leaves out thermal and zero-point expansion."]}, "run_times": {"this_property": ["r²SCAN+rVV10 relaxation in a fixed cell, 9 runs (62 atoms, 90 k-points, spin-polarised): from 2.7 min (6 steps) to 4.7 min (9 steps) on 16 vCPUs (AMD EPYC), summing to 33 min.", "r²SCAN+rVV10 single point with band energies, 3 runs (62 atoms, 90 k-points, bands at 35 k-points, spin-polarised): 73 to 82 s each on 16 vCPUs (AMD EPYC), summing to 3.9 min.", "Together these used 9.7 vCPU-hours."]}}